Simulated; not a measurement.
{"material": "amorphous SiO₂/largely crystalline HfO₂ with an oxide layer of 50% Dy and 50% Sm", "family": "dipole layers between amorphous silica and largely crystalline hafnia", "design": {"dopant": "Dy", "codopant": "Sm", "share": 50}, "added_cations_1e14_per_cm2": {"Dy": 3.63, "Sm": 3.63}, "method": "Learned potentials made this structure. NEP89 quenched the two films, and PET-MAD relaxed them, and then, with every mass set to 25 u, melted the middle of the stack at 5000 K, held it at 3200 K for 4.5 ps, cooled it to 1400 K in 9 ps and then to 100 K, and relaxed it. r²SCAN in our DFT code at 500 eV (PAW, Γ point, dipole correction) then relaxed it for up to 12 steps, towards 0.12 eV/Å. Atoms tagged 0 stayed where the potentials put them, and those tagged 2 moved as one body. The undoped stacks' and crystalline oxides' values were calculated beforehand in our DFT code, with the same PAW files. A threshold shift is the vacuum step of a blank, which is the same stack with a layer of HfO₂, less this stack's. The learned potential is poor for open 4f shells, so it melted Y in place of Dy, and only the DFT relaxation tells the two apart. There Dy is trivalent, with its 4f electrons held in the core, so their levels are left out of the gap. The learned potential is poor for open 4f shells, so it melted Y in place of Sm, and only the DFT relaxation tells the two apart. There Sm is trivalent, with its 4f electrons held in the core, so their levels are left out of the gap.", "check_against_measurements": "This method missed its check: for six elements, differences between mean shifts were 0.32 V off, where 0.25 was allowed and predicting no change gives 0.44. That supports a large change's direction, and not its size. The other quantities are unchecked. Measured with Dy alone, in other stacks: about −0.25 V from a 1 nm cap, of which an unknown share reached the interface (Van Elshocht et al., Journal of Vacuum Science and Technology B 27, 209, 2009). No measured shift was compared for Sm.", "limits": "There is no silicon channel, gate metal or fixed charge, and the layer was put at the interface by hand. The potentials have no explicit long-range electrostatics. PET-MAD's energies favour large dipoles more than r²SCAN's do, so it probably exaggerates differences between layers. The slab's free faces can set its gap. The melt's height is fixed by an assumed volume for each oxide, which the added thickness mostly repeats.", "note": "This is one small glass. Its step scatters from glass to glass by 0.6 to 1.2 V, depending on the layer, so only the mean of many is a prediction. A state's shares are as our DFT code divides it among the atoms, and another division would give other shares.", "caution": "Some of these results are doubtful; see the notes after them.", "zero_of_the_shifts": "The blank only adds HfO₂ to HfO₂, which should shift nothing, yet its vacuum step lies 0.26 ± 0.05 V from that of the stack with no layer, for an unknown cause. So the zero of these shifts is unsure by about that much, and those from the blank were mostly more negative than the measured ones.", "threshold_shift_of_all_cells_V": {"mean": -0.524, "standard_error": 0.077, "cells": 128, "mean_from_the_stack_with_no_layer": -0.259}, "r2SCAN": {"vacuum_step_hafnia_less_silica_eV": -0.492, "slab_gap_eV": 3.641, "highest_filled_state_shares": {"Si": 0.0, "O": 0.95, "Hf": 0.05, "Sm": 0.0, "Dy": 0.0}, "lowest_empty_state_shares": {"Si": 0.46, "O": 0.53, "Hf": 0.0, "Sm": 0.01, "Dy": 0.0}, "threshold_shift_V": -1.349, "largest_force_left_eV_per_angstrom": 0.115, "dopants": {"Dy": {"effective_coordination_number": 5.13, "oxygen_bond_angstrom": 2.226, "share_of_its_oxygens_on_Si": 0.5, "share_of_its_oxygens_on_Hf": 0.33}, "Sm": {"effective_coordination_number": 5.1, "oxygen_bond_angstrom": 2.295, "share_of_its_oxygens_on_Si": 0.41, "share_of_its_oxygens_on_Hf": 0.41}}, "Si_O_Si_bridges": 43, "oxygens_on_one_Si": 10, "O_O_bonds": 0}, "structure_from_the_learned_potentials": {"cell_angstrom": [10.5, 10.5, 29.0], "elements": "Si O O O O Si Si O O O Si O Si O O Si Si O Si Si O O O O O O O Si O O Si O O O O O O O Si O Si Si O O Si O Si O O O O Si O O O O Si O O O Si O O Si O O Si O O Si Si Si O O O O Hf O O Hf Hf O O O O O Hf O O O O O Hf O O O Hf O O O O O O Hf O O Hf Hf Hf O O O O O Hf O O Hf Hf Hf O O Hf O O Hf O O O O Hf Hf O O Hf O Hf O Hf Hf O Hf Hf O Sm Dy O Sm O O Dy Dy O O Sm O O O Dy Sm O O O O", "tags": "11111010010010001101010101001101001111001001101010010010000111100101101111211121121112111212112221221111212212122111111222222121212211222212222211111111111111111111", "positions_angstrom": [[6.451, 9.927, 13.471], [8.879, 6.929, 12.751], [2.85, 8.814, 10.277], [0.243, 6.479, 14.459], [9.941, 1.544, 12.798], [1.683, 9.349, 5.754], [9.274, 6.63, 9.485], [3.358, 4.165, 8.35], [4.925, 0.256, 5.512], [8.397, 7.705, 10.331], [9.61, 0.079, 5.938], [5.833, 0.377, 7.978], [3.097, 2.275, 11.126], [0.012, 7.313, 8.63], [5.95, 8.423, 5.182], [5.747, 9.278, 8.248], [8.91, 2.147, 9.694], [1.713, 3.073, 11.39], [7.364, 8.308, 6.026], [4.846, 1.902, 13.406], [2.105, 6.207, 7.597], [9.244, 9.521, 11.934], [8.967, 1.576, 5.76], [6.222, 9.379, 14.95], [4.511, 8.769, 7.303], [5.384, 8.683, 9.726], [7.072, 8.589, 7.61], [4.584, 9.181, 5.709], [6.874, 8.682, 12.445], [5.381, 2.938, 18.241], [1.116, 0.447, 8.059], [2.711, 0.738, 11.566], [8.209, 4.13, 6.45], [3.106, 8.949, 5.031], [8.815, 4.714, 14.246], [2.848, 5.51, 13.313], [10.08, 3.075, 10.089], [3.365, 7.759, 14.57], [8.014, 2.541, 6.682], [8.266, 6.064, 8.351], [9.774, 5.712, 13.383], [0.682, 6.831, 7.226], [0.907, 7.991, 6.147], [1.299, 9.463, 12.399], [3.902, 6.693, 13.381], [1.533, 2.036, 8.044], [8.314, 8.183, 11.873], [8.243, 2.182, 8.254], [1.598, 5.129, 10.021], [2.145, 10.183, 7.066], [6.48, 2.259, 6.275], [1.915, 9.912, 10.971], [10.131, 0.107, 7.496], [10.202, 5.732, 6.57], [4.323, 2.707, 12.055], [7.892, 6.78, 5.857], [8.597, 5.654, 6.801], [3.987, 2.076, 7.084], [8.492, 9.428, 5.619], [9.733, 5.43, 10.422], [0.488, 4.332, 10.91], [3.823, 6.474, 9.545], [8.294, 1.147, 10.739], [5.31, 1.259, 6.716], [0.48, 10.253, 5.06], [3.638, 2.002, 9.645], [3.064, 2.584, 8.282], [1.067, 10.49, 9.648], [4.278, 7.441, 11.96], [2.675, 5.5, 8.917], [4.125, 7.825, 10.394], [8.841, 0.561, 12.262], [5.396, 8.203, 18.085], [3.704, 0.182, 20.338], [1.97, 9.299, 22.155], [0.294, 0.144, 20.121], [7.187, 9.424, 18.718], [8.732, 8.027, 18.18], [8.969, 9.299, 22.154], [3.746, 9.418, 18.781], [1.978, 6.842, 19.843], [3.721, 8.972, 23.968], [3.785, 7.958, 20.174], [3.749, 5.435, 20.263], [9.446, 2.662, 18.001], [1.966, 1.326, 21.954], [0.268, 4.183, 18.639], [0.196, 5.452, 20.31], [3.684, 2.688, 20.007], [5.469, 4.047, 22.154], [7.349, 2.657, 19.786], [8.97, 4.051, 22.157], [5.437, 6.744, 19.832], [5.231, 0.355, 12.945], [3.719, 1.28, 23.908], [0.218, 6.532, 23.919], [3.721, 10.411, 22.437], [8.906, 5.362, 18.41], [7.22, 6.53, 23.913], [1.971, 4.05, 22.152], [0.127, 8.411, 16.444], [2.103, 8.286, 18.338], [5.474, 0.167, 18.388], [5.486, 1.63, 19.809], [0.222, 3.721, 23.967], [7.123, 7.976, 20.11], [5.469, 7.826, 23.544], [0.219, 10.413, 22.438], [7.064, 4.145, 18.401], [7.218, 3.721, 23.969], [0.24, 2.716, 20.156], [0.219, 8.974, 23.967], [8.967, 1.327, 21.957], [3.432, 3.976, 16.439], [3.688, 4.162, 18.47], [5.424, 5.467, 18.229], [1.052, 2.764, 15.06], [9.104, 1.503, 19.72], [8.87, 6.757, 19.875], [8.969, 7.827, 23.545], [8.971, 6.578, 21.96], [3.721, 6.53, 23.916], [5.469, 2.575, 23.543], [5.467, 1.326, 21.958], [0.219, 1.28, 23.91], [1.95, 1.552, 19.829], [7.218, 8.972, 23.968], [0.132, 7.898, 19.838], [5.467, 6.574, 21.96], [7.254, 0.177, 20.296], [8.97, 2.575, 23.543], [1.969, 7.828, 23.548], [0.069, 4.702, 16.573], [7.136, 5.423, 20.269], [0.22, 5.165, 22.445], [5.47, 9.297, 22.152], [3.72, 5.164, 22.443], [7.22, 1.279, 23.915], [0.143, 9.201, 18.29], [7.22, 5.162, 22.442], [1.968, 6.578, 21.963], [1.97, 2.575, 23.54], [7.221, 10.413, 22.441], [3.719, 3.721, 23.968], [9.439, 3.006, 15.808], [5.468, 7.646, 15.829], [0.207, 4.721, 12.494], [1.326, 8.573, 14.536], [7.712, 0.473, 13.397], [6.031, 2.746, 14.032], [9.291, 6.591, 16.428], [1.458, 1.27, 13.424], [5.294, 6.225, 14.077], [8.92, 0.023, 18.261], [2.603, 1.726, 16.34], [7.484, 3.76, 16.505], [1.97, 5.473, 18.392], [7.245, 6.55, 15.917], [1.913, 4.776, 15.124], [6.644, 4.659, 14.716], [1.565, 0.07, 15.195], [2.272, 0.315, 18.141], [1.893, 2.892, 18.217], [3.538, 1.777, 14.348]]}, "structure_after_r2SCAN": {"cell_angstrom": [10.5, 10.5, 29.0], "elements": "Si O O O O Si Si O O O Si O Si O O Si Si O Si Si O O O O O O O Si O O Si O O O O O O O Si O Si Si O O Si O Si O O O O Si O O O O Si O O O Si O O Si O O Si O O Si Si Si O O O O Hf O O Hf Hf O O O O O Hf O O O O O Hf O O O Hf O O O O O O Hf O O Hf Hf Hf O O O O O Hf O O Hf Hf Hf O O Hf O O Hf O O O O Hf Hf O O Hf O Hf O Hf Hf O Hf Hf O Sm Dy O Sm O O Dy Dy O O Sm O O O Dy Sm O O O O", "tags": "11111010010010001101010101001101001111001001101010010010000111100101101111211121121112111212112221221111212212122111111222222121212211222212222211111111111111111111", "positions_angstrom": [[6.489, 9.885, 13.425], [9.054, 6.993, 12.7], [2.843, 8.827, 10.187], [0.265, 6.412, 14.466], [9.923, 1.596, 12.899], [1.683, 9.349, 5.754], [9.278, 6.622, 9.48], [3.358, 4.165, 8.35], [4.925, 0.256, 5.512], [8.424, 7.717, 10.311], [9.61, 0.079, 5.938], [5.833, 0.377, 7.978], [3.143, 2.26, 11.068], [0.012, 7.313, 8.63], [5.95, 8.423, 5.182], [5.747, 9.278, 8.248], [8.892, 2.174, 9.706], [1.763, 3.062, 11.311], [7.364, 8.308, 6.026], [4.958, 1.81, 13.223], [2.105, 6.207, 7.597], [9.264, 9.596, 11.855], [8.967, 1.576, 5.76], [6.112, 9.436, 14.905], [4.511, 8.769, 7.303], [5.394, 8.685, 9.722], [7.072, 8.589, 7.61], [4.584, 9.181, 5.709], [6.958, 8.62, 12.466], [5.429, 2.892, 18.149], [1.116, 0.447, 8.059], [2.766, 0.727, 11.51], [8.209, 4.13, 6.45], [3.106, 8.949, 5.031], [8.822, 4.698, 14.12], [2.811, 5.609, 13.296], [10.111, 3.057, 10.061], [3.422, 7.816, 14.563], [8.014, 2.541, 6.682], [8.266, 6.064, 8.351], [9.83, 5.698, 13.337], [0.682, 6.831, 7.226], [0.907, 7.991, 6.147], [1.289, 9.505, 12.32], [3.9, 6.756, 13.353], [1.533, 2.036, 8.044], [8.399, 8.212, 11.845], [8.243, 2.182, 8.254], [1.587, 5.15, 10.002], [2.145, 10.183, 7.066], [6.48, 2.259, 6.275], [1.937, 9.927, 10.916], [10.131, 0.107, 7.496], [10.202, 5.732, 6.57], [4.4, 2.707, 11.945], [7.892, 6.78, 5.857], [8.597, 5.654, 6.801], [3.987, 2.076, 7.084], [8.492, 9.428, 5.619], [9.72, 5.404, 10.401], [0.497, 4.321, 10.874], [3.826, 6.473, 9.546], [8.264, 1.26, 10.822], [5.31, 1.259, 6.716], [0.48, 10.253, 5.06], [3.686, 1.961, 9.596], [3.064, 2.584, 8.282], [1.057, 10.509, 9.634], [4.247, 7.518, 11.937], [2.675, 5.5, 8.917], [4.117, 7.845, 10.364], [8.851, 0.605, 12.302], [5.45, 8.156, 18.024], [3.774, 0.14, 20.251], [2.027, 9.244, 22.054], [0.354, 0.092, 19.998], [7.228, 9.373, 18.642], [8.781, 7.973, 18.127], [9.025, 9.244, 22.053], [3.795, 9.375, 18.71], [2.02, 6.8, 19.741], [3.777, 8.918, 23.867], [3.828, 7.908, 20.086], [3.795, 5.392, 20.154], [9.513, 2.592, 17.906], [2.022, 1.272, 21.853], [0.321, 4.128, 18.528], [0.264, 5.392, 20.2], [3.745, 2.654, 19.92], [5.526, 3.993, 22.053], [7.407, 2.604, 19.684], [9.027, 3.996, 22.056], [5.492, 6.71, 19.745], [5.367, 0.3, 12.687], [3.775, 1.225, 23.807], [0.275, 6.478, 23.817], [3.777, 10.357, 22.336], [8.959, 5.31, 18.322], [7.276, 6.476, 23.812], [2.027, 3.996, 22.051], [0.124, 8.375, 16.398], [2.122, 8.278, 18.276], [5.524, 0.13, 18.286], [5.54, 1.578, 19.716], [0.278, 3.666, 23.866], [7.17, 7.927, 20.035], [5.526, 7.772, 23.443], [0.275, 10.359, 22.337], [7.119, 4.102, 18.322], [7.274, 3.666, 23.868], [0.298, 2.668, 20.055], [0.275, 8.92, 23.866], [9.024, 1.272, 21.856], [3.606, 4.026, 16.338], [3.76, 4.146, 18.403], [5.5, 5.434, 18.14], [1.256, 2.834, 14.939], [9.161, 1.458, 19.621], [8.918, 6.698, 19.792], [9.025, 7.772, 23.443], [9.027, 6.524, 21.859], [3.777, 6.476, 23.815], [5.525, 2.521, 23.442], [5.523, 1.271, 21.856], [0.275, 1.226, 23.809], [2.017, 1.522, 19.731], [7.274, 8.918, 23.867], [0.172, 7.838, 19.783], [5.524, 6.519, 21.859], [7.295, 0.131, 20.202], [9.026, 2.521, 23.442], [2.025, 7.773, 23.446], [0.098, 4.63, 16.481], [7.189, 5.369, 20.172], [0.276, 5.111, 22.344], [5.527, 9.243, 22.051], [3.777, 5.11, 22.341], [7.276, 1.225, 23.813], [0.142, 9.14, 18.25], [7.276, 5.108, 22.341], [2.025, 6.524, 21.862], [2.026, 2.521, 23.439], [7.277, 10.359, 22.339], [3.776, 3.667, 23.866], [9.5, 2.86, 15.619], [5.487, 7.646, 15.785], [0.262, 4.707, 12.449], [1.307, 8.574, 14.466], [7.785, 0.387, 13.481], [6.167, 2.607, 13.859], [9.313, 6.528, 16.371], [1.512, 1.314, 13.359], [5.304, 6.278, 13.992], [8.943, -0.026, 18.174], [2.833, 1.699, 16.255], [7.556, 3.74, 16.434], [2.025, 5.467, 18.243], [7.284, 6.585, 15.823], [1.967, 4.838, 15.176], [6.608, 4.609, 14.625], [1.5, 0.149, 15.143], [2.4, 0.304, 18.066], [1.977, 2.892, 18.122], [3.668, 1.618, 14.165]]}, "notes_on_the_results": {"known_limit": "Where our DFT code holds a lanthanide's 4f shell in the core, it uses pslibrary's PAW files with an added f projector. That projector was set by agreement with VASP, so a repeat in VASP isn't wholly independent. "}, "run_times": ["melt and quench of 2 cells with the learned potential PET-MAD, 64 runs (164 atoms): 3,714 to 6,602 s each on 4 vCPUs (AMD EPYC).", "r²SCAN relaxation in our DFT code, 128 runs (164 atoms): 125 to 1,239 s each on 16 vCPUs (AMD EPYC, Intel Xeon).", "HSE06 single point in our DFT code, 4 runs (164 atoms): 522 to 854 s each on 16 vCPUs (AMD EPYC, Intel Xeon)."]}